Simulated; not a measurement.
{"formula": "Zr3Co2Ru", "space_group": "Cmmm", "property": "relaxed structure and formation energy", "method": {"name": "r²SCAN", "program": "dft", "known_error": "On magnetic metals in our tests, it missed measured formation enthalpies by 0.08 eV per atom and volumes by 2% on average. Its competing phases and elements may have used any of our builds. Put on one zero, their energies agreed within 0.13 meV per atom in nine of ten, but about one magnetic run in fifty ended in another state."}, "notes": ["A learned potential took the relaxation's first steps, and DFT finished it. No distortion of lower symmetry was looked for, except any that an order of spins or orbitals brings, so the crystal may be unstable against one.", "The hull is built from a list of measured and predicted phases of these elements, in the same method. Most of those were relaxed by a learned potential and then loosely by DFT, which in a few left the potential's cell as it was.", "In our tests the cohesive energies of 22 transition metals missed by 0.4 eV per atom on average, and a compound carries its elements' errors in proportion.", "The states at the Fermi level are averaged over about 0.1 eV.", "A label such as Zr1 counts that element's sites, in the structure's order.", "The formation energy is relative to ω-Zr (lower in r²SCAN than its usual form), ferromagnetic fcc Co (lower in r²SCAN than its usual form) and hcp Ru.", "Our list of phases has no other structure of this formula, so none was compared.", "r²SCAN puts the magnetic metals Cr, Fe and Co too low in energy beside many of their compounds, so one that has been made can seem unstable, most of all where that element is among its competing phases. In our tests, the formation energies of CoSb, Co₂P, Zr₂Co, HfCo₂, FeGe, FeSi and Cr₃Si lay about 0.1 to 0.2 eV per atom above measured ones, but those of Pt's alloys with Cr or Fe (CrPt₃, FePt, FePt₃ and Fe₃Pt) lay about as far below.", "r²SCAN can give a metal moments that are too large, or that the real one lacks, and can choose the wrong order."], "structure": {"cell": {"a": 4.573, "b": 13.736, "c": 3.215}, "sites": [["Zr", "2a", 0, 0, 0], ["Zr", "4i", 0, 0.3315, 0], ["Co", "4j", 0, 0.1661, 0.5], ["Ru", "2c", 0.5, 0, 0.5]], "relaxed_in": "r²SCAN", "before_relaxation": {"source": "a calculated one from the Alexandria database", "space_group": "Cmmm", "cell": {"a": 4.581, "b": 13.696, "c": 3.219}, "sites": [["Zr", "2a", 0, 0, 0], ["Zr", "4i", 0, 0.3308, 0], ["Co", "4j", 0, 0.166, 0.5], ["Ru", "2c", 0.5, 0, 0.5]]}}, "values": {"formation_energy_eV_per_atom": -0.444, "energy_above_hull_meV_per_atom": 8, "cohesive_energy_eV_per_atom": 5.91, "band_gap_eV": 0.0, "states_at_fermi_level_per_eV_per_atom": 0.51, "unenhanced_sommerfeld_coefficient_mJ_per_K2_per_mol_of_atoms": 1.19, "density_g_per_cm3": 8.1, "volume_Å3_per_atom": 16.83, "magnetic_order": "ferromagnetic", "kind_of_order_is_decided_in_this_method": true, "net_moment_μB_per_formula_unit": 2.12, "dimensions_of_bonding": 3, "is_polar": false, "nearest_neighbours_Å": {"Zr–Co": 2.78, "Zr–Ru": 2.79}, "neighbours": {"Zr1": "4 Co at 2.79 Å, 4 Ru at 2.79 Å and 6 Zr (2 at 3.21 and 4 at 3.25 Å)", "Zr2": "6 Co (2 at 2.78 and 4 at 2.80 Å), 2 Ru at 2.82 Å and 6 Zr (2 at 3.20, 2 at 3.21 and 2 at 3.25 Å)", "Co": "8 Zr (2 at 2.78, 2 at 2.79 and 4 at 2.80 Å), 4 Co (2 at 3.21 and 2 at 3.25 Å) and 2 Ru at 3.23 Å", "Ru": "8 Zr (4 at 2.79 and 4 at 2.82 Å), 2 Ru at 3.21 Å and 4 Co at 3.23 Å"}, "lowest_mixture_of_other_formulas": [{"formula": "ZrCo", "space_group": "Pm-3m", "share_of_atoms": 0.667, "formation_energy_eV_per_atom": -0.318, "structure_is_from": "the Materials Project"}, {"formula": "ZrRu", "space_group": "Pm-3m", "share_of_atoms": 0.333, "formation_energy_eV_per_atom": -0.72, "structure_is_from": "the Materials Project"}], "energy_above_that_mixture_meV_per_atom": 8}, "run_times": {"relaxation_and_ground_state": ["The learned potential PET-OMat, first guess at the structure, which DFT may not use (6 atoms): 7 s on 4 vCPUs (Intel Xeon).", "r²SCAN single point, 7 runs (6 atoms): from 13 s (105 k-points, spin-polarised) to 83 s (864 k-points, spin-polarised) on 4 vCPUs (Intel Xeon), summing to 3.9 min.", "r²SCAN single point, 13 runs (spin-polarised): from 7 s (12 atoms, 216 k-points, light settings) to 77 s (24 atoms, 216 k-points) on 16 vCPUs, summing to 5.2 min.", "r²SCAN relaxation, 3 runs (spin-polarised): from 22 s (6 atoms, 384 k-points, 6 steps) to 95 s (24 atoms, 96 k-points, 5 steps) on 16 vCPUs (Intel Xeon), summing to 2.5 min.", "r²SCAN single point with band energies (6 atoms, 864 k-points, bands at 358 k-points, spin-polarised): 11 s on 16 vCPUs (AMD EPYC).", "Together these used 2.4 vCPU-hours."]}}